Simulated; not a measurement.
{"layers_of": "dmbd", "formula": "C6H10", "series": "Only the coverage changes.", "abbreviations": {"dmbd": "2,3-dimethylbutadiene, C6H10"}, "face": "Ru(0001)", "about": "Part of a network of reactions for the thermal atomic layer deposition of Ru on itself. The slab was cut from the crystal at rev-vdW-DF2's lattice (a = 2.711, c = 4.276 Å), and is 6.4 Å thick, with its lowest 50% of atoms held. In rev-vdW-DF2's tests of this slab with Cl, CO and an adatom, a finer k-mesh than the energies' moved an energy of adsorption by up to 0.01 eV (0.5%), a wider cell (where the site was the same) by 0.01 eV (0.6%), and more held layers by 0.07 eV (3.3%), where the percentages are of those energies' mean size.", "method": "Plane-wave PAW DFT in our DFT code. rev-vdW-DF2 made the structures and vibrations, from starts that learned potentials proposed, and r²SCAN+rVV10, optB88-vdW and RPBE are single points on those structures. optB88-vdW is close kin to rev-vdW-DF2, so their agreement shows little. RPBE has no dispersion, so it binds large fragments too weakly, to the slab and to each other. A star marks what is adsorbed. Energies are electronic, with no zero-point energy unless they say so. PET-MAD ran with D3 dispersion. The slab is Ru100, with its lowest 50 atoms held, in a cell of 1.59 nm² by 25 Å, with a dipole correction. Its k-mesh is 2×2 shifted for structures and 3×3 shifted for energies, which are extrapolated from a Gaussian smearing of 0.2 eV. Each energy had a search for lower electronic states. rev-vdW-DF2's also tested for a magnet, and the other methods have spin only where it found one. Each layer is the lowest that was found with every copy whole and touching the slab, and with no atom of the slab over about 1.8 Å from its site. It has to repeat with the cell, so an order that doesn't fit is missed. Copies may not come within bonding distance, of about 1.25 single bonds, except by metal, Si or B atoms, or as bare P. Nothing here tests a layer against breaking up, or against a compound of the film. The cell holds only a few copies, and some counts can't pack evenly in it. So where the binding jumps, and by how much, depends on the cell as well as on the ligand. ", "known_errors": ["Against 9 binding energies of H, O and small molecules on Ru, Rh and Ir, derived from measurements, the mean absolute error was 0.33 eV (29% of the mean size) in rev-vdW-DF2, 0.49 (43%) in r²SCAN+rVV10, 0.33 (29%) in optB88-vdW and 0.29 (25%) in RPBE. In rev-vdW-DF2, all of them were too strong. RPBE's error is mostly that of NH₃ and two alkanes, which it binds too weakly or not at all. In rev-vdW-DF2, 7 differences between them of over 0.2 eV (0.61 on average) were 25% off, and 100% had the right sign. So rev-vdW-DF2 missed our pass mark (0.2 eV and 25%, with differences under 50% off and 85% right in sign). Trends between faces are barely tested. No measured case had a halogen, a precursor or a large ligand, or was on Mo or a compound.", "Against the 7 densest layers seen in vacuum on Ru and Rh, the mean absolute error was 0.10 of a layer (17% of the mean size) in rev-vdW-DF2, 0.14 (23%) in r²SCAN+rVV10, 0.10 (17%) in optB88-vdW and 0.08 (14%) in RPBE. Ours end where one more molecule binds by under 30 kT, partly at assumed temperatures, and Cl's and Br's were 56% and 31% too dense in rev-vdW-DF2, though slow sticking may limit the measured ones. Against 2 measured falls of binding with coverage on Ru, the mean absolute error was 0.18 eV (41% of the mean size) in rev-vdW-DF2, 0.15 (34%) in r²SCAN+rVV10, 0.18 (40%) in optB88-vdW and 0.07 (16%) in RPBE. So rev-vdW-DF2 met our pass mark (20% in the layers, and 0.2 eV and 50% in the falls). No measured case was of a large ligand, or on Mo or a compound.", "For 42 random fragments and faces, a search twice as long from another seed differed by 0.010 eV a copy on average over 216 counts (4% of their mean change with coverage), and 0.24 at worst, where no atom of the slab had moved by over 0.8 Å. Where one had, it was 0.037 eV a copy on average over 69 counts (11% of their mean change with coverage), and 0.23 at worst.", "In 54 random cases with no spin in the narrower cells, VASP's r²SCAN+rVV10 gave the changes in a copy's mean energy with coverage within 0.011 eV of this program's on average (2.4% of their mean size), and 0.05 eV at worst."], "search": "At each count the learned potential PET-MAD began 80 to 96 relaxations, of ordered and random arrangements and of changes to the lowest. Another learned potential also ranked the lowest, with short anneals. DFT relaxed up to 5 of each count, and a lower one may exist.", "reaction": "dmbd(g) → dmbd*", "how_to_read": "A further copy's energy is the mean for those added since the row before. Structures have z from the clean slab's highest atom, and leave out H. Distances between copies leave out H.", "clean_face_in_rev-vdW-DF2": {"sides_Å": [[13.55, 0.0], [-6.78, 11.74]], "repeats_of_its_smallest_cell": 25, "work_function_eV": 5.29, "highest_atoms_Å": "Ru 0.00 1.57 -2.07; Ru -1.36 3.91 -2.07; Ru -2.71 6.26 -2.07; Ru -4.07 8.61 -2.07; Ru -5.42 10.96 -2.07; Ru 2.71 1.57 -2.07; Ru 1.35 3.91 -2.07; Ru 0.00 6.26 -2.07; Ru -1.36 8.61 -2.07; Ru -2.71 10.96 -2.07; Ru 5.42 1.57 -2.07; Ru 4.06 3.91 -2.07; Ru 2.71 6.26 -2.07; Ru 1.35 8.61 -2.07; Ru 0.00 10.96 -2.07; Ru 8.13 1.57 -2.07; Ru 6.78 3.91 -2.07; Ru 5.42 6.26 -2.07; Ru 4.06 8.61 -2.07; Ru 2.71 10.96 -2.07; Ru 10.84 1.57 -2.07; Ru 9.49 3.91 -2.07; Ru 8.13 6.26 -2.07; Ru 6.77 8.61 -2.07; Ru 5.42 10.96 -2.07; Ru 1.35 0.78 0.00; Ru 0.00 3.13 0.00; Ru -1.36 5.48 0.00; Ru -2.71 7.83 0.00; Ru -4.07 10.17 0.00; Ru 4.06 0.78 0.00; Ru 2.71 3.13 0.00; Ru 1.35 5.48 0.00; Ru 0.00 7.83 0.00; Ru -1.36 10.17 0.00; Ru 6.78 0.78 0.00; Ru 5.42 3.13 0.00; Ru 4.06 5.48 0.00; Ru 2.71 7.83 0.00; Ru 1.35 10.17 0.00; Ru 9.49 0.78 0.00; Ru 8.13 3.13 0.00; Ru 6.78 5.48 0.00; Ru 5.42 7.83 0.00; Ru 4.06 10.17 0.00; Ru 12.20 0.78 0.00; Ru 10.84 3.13 0.00; Ru 9.49 5.48 0.00; Ru 8.13 7.83 0.00; Ru 6.78 10.17 0.00"}, "layers": [{"copies": 1, "per_nm²": 0.6, "each_further_copy_eV": {"rev-vdW-DF2": -2.55, "r²SCAN+rVV10": -2.98, "optB88-vdW": -2.35, "RPBE": -0.62, "range": "2.36 eV, 111% of their mean size (0.63 eV without RPBE)", "signs": "agree"}, "in_rev-vdW-DF2": {"copies_by_their_bonds": {"C to 1 Ru (×3); C to 3 Ru": 1}, "bonds_to_the_slab_Å": {"C–Ru": "2.15 to 2.52"}, "mean_bader_charge_e": -0.37, "work_function_eV": 4.52, "largest_move_of_a_slab_atom_Å": 0.08, "structure_Å": "C -5.67 12.46 2.25; C -4.41 11.78 2.25; C -3.21 12.57 2.68; C -4.27 10.32 2.19; C -5.42 9.51 1.78; C -3.21 9.66 3.04"}}, {"copies": 2, "per_nm²": 1.3, "each_further_copy_eV": {"rev-vdW-DF2": -2.39, "r²SCAN+rVV10": -2.76, "optB88-vdW": -2.17, "RPBE": -0.5, "range": "2.26 eV, 116% of their mean size (0.59 eV without RPBE)", "signs": "agree"}, "mean_of_all_copies_eV": {"rev-vdW-DF2": -2.47, "r²SCAN+rVV10": -2.87, "optB88-vdW": -2.26, "RPBE": -0.56}, "in_rev-vdW-DF2": {"copies_by_their_bonds": {"C to 1 Ru (×2); C to 2 Ru; C to 3 Ru; H to 1 Ru (×2)": 1, "C to 1 Ru (×3); C to 3 Ru": 1}, "bonds_to_the_slab_Å": {"C–Ru": "2.15 to 2.49", "H–Ru": "1.91 to 1.93"}, "to_the_nearest_other_copy_Å": "4.00", "mean_bader_charge_e": -0.5, "work_function_eV": 4.05, "largest_move_of_a_slab_atom_Å": 0.12, "structure_Å": "C 4.32 2.24 1.81; C 4.73 0.89 2.18; C 3.92 0.16 3.23; C 6.22 0.65 2.16; C 6.61 -0.70 1.75; C 7.07 1.37 3.19; C 5.28 8.16 2.26; C 6.47 7.37 2.28; C 6.35 5.95 2.79; C 7.83 7.93 2.21; C 8.00 9.32 1.78; C 8.92 7.32 3.06"}}, {"copies": 3, "per_nm²": 1.9, "each_further_copy_eV": {"rev-vdW-DF2": -2.21, "r²SCAN+rVV10": -2.57, "optB88-vdW": -2.09, "RPBE": -0.28, "range": "2.29 eV, 128% of their mean size (0.48 eV without RPBE)", "signs": "agree"}, "mean_of_all_copies_eV": {"rev-vdW-DF2": -2.38, "r²SCAN+rVV10": -2.77, "optB88-vdW": -2.2, "RPBE": -0.47}, "in_rev-vdW-DF2": {"copies_by_their_bonds": {"C to 1 Ru (×2); C to 3 Ru": 1, "C to 1 Ru (×3); C to 3 Ru; H to 1 Ru": 1, "C to 1 Ru (×2); C to 2 Ru; C to 3 Ru; H to 1 Ru (×2)": 1}, "bonds_to_the_slab_Å": {"C–Ru": "2.15 to 2.49", "H–Ru": "1.91 to 2.01"}, "to_the_nearest_other_copy_Å": "4.04 to 4.27", "mean_bader_charge_e": -0.53, "work_function_eV": 3.64, "largest_move_of_a_slab_atom_Å": 0.12, "structure_Å": "C 9.25 5.38 2.25; C 10.50 4.68 2.32; C 11.67 5.43 2.91; C 10.63 3.23 2.22; C 9.47 2.43 1.78; C 11.69 2.53 3.04; C 5.57 8.15 2.26; C 4.37 7.36 2.28; C 4.49 5.95 2.81; C 3.02 7.93 2.20; C 2.85 9.32 1.78; C 1.94 7.33 3.07; C -2.68 9.66 1.82; C -3.65 10.68 2.17; C -4.72 10.33 3.19; C -3.13 12.09 2.16; C -4.10 13.10 1.75; C -2.09 12.46 3.20"}}, {"copies": 4, "per_nm²": 2.5, "each_further_copy_eV": {"rev-vdW-DF2": -1.93, "r²SCAN+rVV10": -2.23, "optB88-vdW": -1.69, "RPBE": 0.48, "range": "2.71 eV, 171% of their mean size (0.54 eV without RPBE)", "signs": "differ, but only by RPBE's"}, "mean_of_all_copies_eV": {"rev-vdW-DF2": -2.27, "r²SCAN+rVV10": -2.64, "optB88-vdW": -2.07, "RPBE": -0.23}, "in_rev-vdW-DF2": {"copies_by_their_bonds": {"C to 1 Ru (×2); C to 2 Ru; C to 3 Ru; H to 1 Ru (×2)": 3, "C to 1 Ru (×3); C to 2 Ru; H to 1 Ru": 1}, "bonds_to_the_slab_Å": {"C–Ru": "2.15 to 2.53", "H–Ru": "1.93 to 1.97"}, "to_the_nearest_other_copy_Å": "3.48 to 3.79", "mean_bader_charge_e": -0.63, "work_function_eV": 3.55, "largest_move_of_a_slab_atom_Å": 0.14, "structure_Å": "C -2.49 4.55 1.81; C -2.04 3.22 2.19; C -2.77 2.46 3.29; C -0.55 3.02 2.17; C -0.13 1.68 1.77; C 0.23 3.75 3.24; C 1.35 7.27 1.79; C 2.31 8.30 2.17; C 3.35 7.96 3.23; C 1.76 9.70 2.19; C 2.70 10.73 1.78; C 0.77 10.01 3.29; C 7.56 3.08 2.13; C 6.12 3.40 2.26; C 5.84 4.74 2.91; C 5.09 2.42 2.23; C 5.34 1.01 1.87; C 3.82 2.65 3.02; C -2.89 9.28 1.78; C -4.26 9.60 2.17; C -4.50 10.65 3.24; C -5.18 8.41 2.20; C -6.56 8.70 1.81; C -4.91 7.40 3.29"}}, {"copies": 5, "per_nm²": 3.1, "each_further_copy_eV": {"rev-vdW-DF2": 1.29, "r²SCAN+rVV10": 1.17, "optB88-vdW": 0.99, "RPBE": 2.82, "range": "1.83 eV, 117% of their mean size (0.30 eV without RPBE)", "signs": "agree"}, "mean_of_all_copies_eV": {"rev-vdW-DF2": -1.56, "r²SCAN+rVV10": -1.87, "optB88-vdW": -1.46, "RPBE": 0.38}, "in_rev-vdW-DF2": {"copies_by_their_bonds": {"C to 1 Ru (×3); C to 3 Ru; H to 1 Ru": 2, "C to 1 Ru (×2)": 1, "C to 1 Ru (×2); C to 3 Ru (×2); H to 1 Ru (×2)": 1, "C to 1 Ru; C to 3 Ru; H to 1 Ru": 1}, "bonds_to_the_slab_Å": {"C–Ru": "2.12 to 2.54", "H–Ru": "1.88 to 1.96"}, "to_the_nearest_other_copy_Å": "3.23 to 3.29", "mean_bader_charge_e": -0.56, "work_function_eV": 3.62, "largest_move_of_a_slab_atom_Å": 0.22, "structure_Å": "C 8.35 12.74 2.16; C 7.97 11.81 3.28; C 8.29 12.43 4.64; C 7.43 10.57 3.25; C 7.02 9.72 2.08; C 7.14 9.88 4.58; C 8.66 0.83 2.26; C 10.08 0.98 2.31; C 10.85 -0.04 3.13; C 10.72 2.34 2.23; C 12.10 2.28 1.77; C 10.40 3.29 3.37; C 2.75 4.86 1.76; C 1.98 6.01 2.23; C 1.02 5.77 3.38; C 2.77 7.28 2.26; C 2.14 8.56 2.16; C 4.05 7.26 3.09; C -1.41 7.25 1.78; C -2.34 8.30 2.19; C -3.35 7.96 3.26; C -1.79 9.70 2.20; C -2.73 10.71 1.75; C -0.92 10.09 3.38; C 7.86 4.64 1.75; C 6.89 4.85 2.87; C 7.25 6.00 3.77; C 5.84 4.00 3.09; C 5.50 2.84 2.20; C 4.99 4.07 4.33"}}, {"copies": 6, "per_nm²": 3.8, "each_further_copy_eV": {"rev-vdW-DF2": 0.95, "r²SCAN+rVV10": 0.71, "optB88-vdW": 1.12, "RPBE": 3.5, "range": "2.79 eV, 178% of their mean size (0.41 eV without RPBE)", "signs": "agree"}, "mean_of_all_copies_eV": {"rev-vdW-DF2": -1.14, "r²SCAN+rVV10": -1.44, "optB88-vdW": -1.03, "RPBE": 0.9}, "in_rev-vdW-DF2": {"copies_by_their_bonds": {"C to 1 Ru (×2); C to 2 Ru; C to 3 Ru; H to 1 Ru (×2)": 2, "C to 1 Ru; C to 2 Ru; H to 1 Ru": 1, "C to 1 Ru (×2)": 1, "C to 1 Ru; C to 3 Ru; H to 1 Ru (×2)": 1, "C to 1 Ru; C to 3 Ru; H to 1 Ru": 1}, "bonds_to_the_slab_Å": {"C–Ru": "2.15 to 2.52", "H–Ru": "1.82 to 1.98"}, "to_the_nearest_other_copy_Å": "3.05 to 3.17", "mean_bader_charge_e": -0.56, "work_function_eV": 3.46, "largest_move_of_a_slab_atom_Å": 0.18, "structure_Å": "C 7.17 6.68 1.89; C 7.95 6.54 3.15; C 7.16 6.65 4.44; C 9.27 6.21 3.18; C 10.17 6.29 2.00; C 9.87 5.78 4.50; C 0.55 8.52 1.99; C -0.46 8.36 3.05; C -0.17 7.30 4.08; C -1.57 9.16 3.13; C -1.81 10.18 2.15; C -2.54 9.08 4.28; C 3.83 5.60 2.21; C 3.53 6.64 3.23; C 3.36 6.15 4.65; C 3.52 7.99 3.00; C 3.93 8.56 1.69; C 3.18 8.96 4.10; C -0.07 4.71 1.74; C -0.40 4.03 3.03; C 0.69 4.00 4.08; C -1.58 3.39 3.24; C -2.68 3.13 2.26; C -1.84 2.73 4.58; C -5.31 9.59 1.82; C -6.33 10.56 2.18; C -7.27 10.21 3.30; C -5.85 11.98 2.18; C -6.84 12.94 1.76; C -4.94 12.36 3.32; C 4.45 2.19 1.89; C 5.83 2.46 2.26; C 6.14 3.42 3.39; C 6.79 1.31 2.20; C 8.08 1.68 1.62; C 6.87 0.45 3.45"}}, {"copies": 7, "per_nm²": 4.4, "each_further_copy_eV": {"rev-vdW-DF2": 3.47, "r²SCAN+rVV10": 3.36, "optB88-vdW": 3.32, "RPBE": 5.88, "range": "2.56 eV, 64% of their mean size (0.15 eV without RPBE)", "signs": "agree"}, "mean_of_all_copies_eV": {"rev-vdW-DF2": -0.48, "r²SCAN+rVV10": -0.76, "optB88-vdW": -0.41, "RPBE": 1.61}, "in_rev-vdW-DF2": {"copies_by_their_bonds": {"C to 1 Ru; C to 2 Ru; H to 1 Ru": 2, "C to 1 Ru (×2); C to 2 Ru; C to 3 Ru; H to 1 Ru (×2)": 2, "C to 1 Ru (×2); H to 1 Ru": 1, "C to 2 Ru (×2); H to 1 Ru (×2)": 1, "C to 1 Ru (×2)": 1}, "bonds_to_the_slab_Å": {"C–Ru": "2.10 to 2.47", "H–Ru": "1.82 to 2.00"}, "to_the_nearest_other_copy_Å": "2.89 to 3.20", "mean_bader_charge_e": -0.54, "work_function_eV": 3.48, "largest_move_of_a_slab_atom_Å": 0.47, "structure_Å": "C 10.26 2.30 1.96; C 10.74 1.71 3.25; C 11.44 2.62 4.21; C 10.24 0.48 3.49; C 9.30 -0.01 2.43; C 10.42 -0.31 4.75; C 0.45 5.28 2.04; C 0.78 6.13 3.22; C 0.37 5.60 4.58; C 1.37 7.35 3.14; C 1.47 8.09 1.86; C 1.67 8.11 4.41; C -3.76 10.27 2.28; C -2.77 10.71 3.31; C -3.31 10.89 4.72; C -1.44 10.93 3.17; C -0.65 10.83 1.91; C -0.61 11.26 4.40; C 6.74 2.78 2.00; C 6.47 3.51 3.27; C 7.25 3.09 4.49; C 5.43 4.36 3.28; C 4.71 4.53 1.97; C 4.90 4.97 4.57; C 6.75 7.04 1.70; C 5.71 8.01 2.08; C 4.62 7.75 3.08; C 6.29 9.37 2.26; C 5.40 10.43 1.86; C 7.07 9.38 3.57; C -4.16 5.38 2.20; C -4.04 6.38 3.28; C -4.88 6.12 4.51; C -3.03 7.29 3.33; C -2.13 7.63 2.19; C -2.62 7.83 4.68; C 3.62 1.85 1.91; C 2.32 2.33 2.33; C 2.31 3.19 3.60; C 1.16 1.38 2.26; C -0.03 1.81 1.55; C 0.80 0.76 3.60"}}], "denser_layers": "The search stopped once further copies bound over 3.5 eV more weakly than a lone one on PET-MAD. Beyond 4 in the cell further copies are unbound against dmbd(g) in every method, so those rows are forced packings. A real layer may saturate well before that.", "unevenness": "In rev-vdW-DF2 these counts lie above patches of a thinner and a denser layer: 5 (0.17 eV a cell). Either the copies gather into islands, or the cell or the search missed a lower arrangement.", "whether_the_methods_agree_on_further_copies": {"margin_eV": 0.05, "on_each_member's_sign": {"agree": 6, "disagree": 1}, "on_each_pair's_order": {"agree": 20, "disagree": 1}}, "run_times": ["a search for a fragment's layers with the learned potential PET-MAD (212 atoms): 4,407 s on 16 vCPUs (AMD EPYC).", "anneals by molecular dynamics, and relaxations with a learned potential, and not DFT, 7 runs (116 to 212 atoms): 113 to 146 s each on one shared H100.", "relaxations with a learned potential, and not DFT, 7 runs (116 to 212 atoms): 1 to 6 s each on one shared H100.", "rev-vdW-DF2 relaxation of a slab in our DFT code, 31 runs (100 to 212 atoms): 77 to 756 s each on 16 vCPUs (AMD EPYC).", "rev-vdW-DF2 single point on a slab in our DFT code, with a search for lower electronic states, 7 runs (100 to 196 atoms): 47 to 1,110 s each on 16 vCPUs (AMD EPYC).", "r²SCAN+rVV10 single point on a slab in our DFT code, with a search for lower electronic states, 7 runs (100 to 196 atoms): 266 to 555 s each on 16 vCPUs (AMD EPYC).", "optB88-vdW single point on a slab in our DFT code, with a search for lower electronic states, 7 runs (100 to 196 atoms): 78 to 142 s each on 16 vCPUs (AMD EPYC).", "RPBE single point on a slab in our DFT code, with a search for lower electronic states, 7 runs (100 to 196 atoms): 54 to 131 s each on 16 vCPUs (AMD EPYC).", "a run of our DFT code that needed more memory (132 atoms): 815 s on 16 vCPUs (AMD EPYC).", "rev-vdW-DF2 single point on a slab in our DFT code, with a search for lower electronic states, 2 runs (132 to 212 atoms): 425 to 463 s each on 32 vCPUs (AMD EPYC).", "r²SCAN+rVV10 single point on a slab in our DFT code, with a search for lower electronic states (212 atoms): 258 s on 32 vCPUs (AMD EPYC).", "optB88-vdW single point on a slab in our DFT code, with a search for lower electronic states (212 atoms): 87 s on 32 vCPUs (AMD EPYC).", "RPBE single point on a slab in our DFT code, with a search for lower electronic states (212 atoms): 188 s on 32 vCPUs (Intel Xeon)."]}